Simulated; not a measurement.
{"formula": "NaCa2Si3O8(OH)", "space_group": "P-1", "property": "Seebeck coefficient against doping and temperature", "of": {"carriers": "holes"}, "method": {"name": "Boltzmann equation at a constant relaxation time, on HSE06's bands with spin–orbit coupling, as our own script fitted them to its levels and r²SCAN's", "program": "The DFT code and BoltzTraP2 26.3.1", "known_error": "In our only tests with gaps over 1 eV in r²SCAN, on three oxides and TiCoSb, whose gaps reach 2.2 eV, it fell short of all 14 measured coefficients, typically by a third."}, "notes": ["BoltzTraP2 interpolated the bands from 194 k-points that symmetry leaves distinct, and misses further points near the edges by about 1 meV.", "Each mass is that of one parabolic band with as many holes and the same conductivity or Seebeck coefficient.", "The values without an axis are for grains of all orientations side by side. In so low a symmetry the axes are the conductivity's principal ones, which are found anew at each doping and temperature.", "While one sign of carrier conducts, the coefficient depends on how the relaxation time changes with energy, and not on its length. The second set of values has scattering in proportion to the density of states, which in doped crystals missed measurements by more, nearly always falling short, and sometimes had the wrong sign.", "Doping only moves the Fermi level in the static crystal's bands, which is crude at 10²¹ per cm³. Phonon drag and polarons are left out, and whether the crystal can be so doped or so heated isn't calculated.", "The remaining notes are on the crystal's structure and ground state.", "The gap in r²SCAN is typically 20 to 30% too narrow, by our tests."], "caution": "Some of these results are doubtful; see the notes after them.", "values": {"net_doping_per_cm3": [1e+18, 1e+19, 1e+20, 1e+21], "seebeck_coefficient_microvolt_per_K": {"300 K": [783, 584, 386, 188], "600 K": [832, 634, 436, 236], "900 K": [861, 663, 464, 265]}, "seebeck_coefficient_with_scattering_by_density_of_states_microvolt_per_K": {"300 K": [802, 604, 406, 219], "600 K": [860, 662, 463, 264], "900 K": [880, 682, 484, 283]}, "seebeck_coefficient_by_axis_microvolt_per_K": {"best conducting": {"300 K": [768, 570, 371, 169], "600 K": [816, 618, 420, 221], "900 K": [847, 649, 450, 251]}, "second": {"300 K": [794, 596, 398, 205], "600 K": [842, 644, 445, 244], "900 K": [860, 662, 464, 264]}, "third": {"300 K": [819, 620, 422, 220], "600 K": [859, 661, 462, 263], "900 K": [897, 699, 500, 302]}}, "conductivity_over_relaxation_time_1e18_per_ohm_m_s": {"300 K": [0.00092, 0.0092, 0.091, 0.81], "600 K": [0.00066, 0.0066, 0.066, 0.63], "900 K": [0.00056, 0.0056, 0.056, 0.54]}, "conductivity_over_relaxation_time_by_axis_1e18_per_ohm_m_s": {"best conducting": {"300 K": [0.0015, 0.015, 0.15, 1.3], "600 K": [0.00096, 0.0096, 0.095, 0.89], "900 K": [0.00076, 0.0076, 0.075, 0.72]}, "second": {"300 K": [0.00088, 0.0088, 0.087, 0.8], "600 K": [0.00071, 0.0071, 0.071, 0.69], "900 K": [0.00061, 0.0061, 0.061, 0.59]}, "third": {"300 K": [0.00035, 0.0035, 0.035, 0.33], "600 K": [0.00032, 0.0032, 0.031, 0.3], "900 K": [0.00031, 0.0031, 0.031, 0.31]}}, "fermi_level_below_the_valence_band_top_eV": {"300 K": [-0.2, -0.14, -0.08, -0.01], "600 K": [-0.43, -0.31, -0.19, -0.06], "900 K": [-0.67, -0.49, -0.31, -0.12]}, "conductivity_mass_in_electron_masses": {"300 K": [31, 31, 31, 35], "600 K": [43, 43, 43, 45], "900 K": [51, 51, 51, 52]}, "seebeck_mass_in_electron_masses": {"300 K": [9.4, 9.4, 9.3, 8.6], "600 K": [6.9, 6.9, 6.9, 6.5], "900 K": [5.7, 5.7, 5.7, 5.5]}, "highest_power_factor_over_relaxation_time_1e10_W_per_m_K2_s": {"300 K": 2.9, "600 K": 3.5, "900 K": 3.8}, "doping_at_that_power_factor_per_cm3": {"300 K": 1e+21, "600 K": 1e+21, "900 K": 1e+21}, "seebeck_coefficient_at_that_power_factor_microvolt_per_K": {"300 K": 191, "600 K": 236, "900 K": 265}, "gap_of_these_bands_eV": 6.76}, "structure": {"cell": {"a": 7.027, "b": 7.033, "c": 7.971, "alpha": 102.44, "beta": 95.27, "gamma": 90.71}, "sites": [["Na", "2i", 0.1579, 0.2444, 0.4459], ["Ca", "2i", 0.3572, 0.9049, 0.1441], ["Ca", "2i", 0.3588, 0.4159, 0.1528], ["H", "2i", 0.032, 0.1354, 0.1639], ["Si", "2i", 0.1536, 0.5466, 0.784], ["Si", "2i", 0.1637, 0.0989, 0.7797], ["Si", "2i", 0.3552, 0.7645, 0.5486], ["O", "2i", 0.0405, 0.9946, 0.1858], ["O", "2i", 0.0431, 0.3464, 0.1808], ["O", "2i", 0.1137, 0.3085, 0.7346], ["O", "2i", 0.2256, 0.5895, 0.6022], ["O", "2i", 0.2263, 0.9644, 0.5986], ["O", "2i", 0.3224, 0.6038, 0.9388], ["O", "2i", 0.3267, 0.1125, 0.936], ["O", "2i", 0.3746, 0.7132, 0.3458], ["O", "2i", 0.4461, 0.2028, 0.3296]], "relaxed_in": "r²SCAN", "starting_structure": "a measured one from the Crystallography Open Database"}, "ground_state": {"method": "r²SCAN", "program": "dft", "energy_above_hull_meV_per_atom": 0, "magnetic_order": "none"}, "notes_on_the_results": {"notes": ["The holes are so heavy that they may hop rather than move in bands, which the calculation assumes.", "The bands are r²SCAN's, corrected by a fit to HSE06's own levels at 37 k-points. Near the edges the fit misses a point that is left out of it by about 1 meV, on average.", "The bands have a gap of 6.76 eV, against a gap of 5.67 eV in r²SCAN with spin–orbit coupling.", "Within 0.3 eV of their top, the valence bands have maxima at the zone-boundary point k = (0.5, 0, 0) (one valley), at the zone-boundary point k = (0, 0.5, −0.5) (one valley, 0.05 eV lower), at the zone-boundary point k = (0, 0, 0.5) (one valley, 0.17 eV lower) and at Γ (one valley, 0.25 eV lower). Here k is in the reciprocal axes of the conventional cell. Valleys with a barrier of under 15 meV between them count as one.", "The highest power factor is sought among the dopings of 10¹⁷ to 10²¹ per cm³ that give the coefficient the carriers' own sign, and leave the Fermi level within 0.5 eV of the gap. At 600 and 900 K it is still rising at one of those limits."]}, "run_times": {"this_property": ["r²SCAN+SOC single point with band energies, 5 runs (32 atoms, 24 k-points): from 19 s (bands at 7 k-points) to 67 s (bands at 61 k-points) on 16 vCPUs (AMD EPYC), summing to 4.2 min.", "Gaussian-process model of a hybrid's correction to the bands, 3 runs: 1 to 2 s each on 4 vCPUs (AMD EPYC), summing to 5 s.", "HSE06+SOC single point with band energies, 4 runs (32 atoms, 12 k-points, light settings): from 63 s (bands at 6 k-points) to 3.1 min (bands at 9 k-points) on 32 vCPUs, summing to 7.6 min.", "BoltzTraP2, band interpolation and Boltzmann transport (32 atoms, 18 bands, 194 irreducible k-points): 8 s on 4 vCPUs (AMD EPYC).", "BoltzTraP2, band interpolation and search for valleys (32 atoms, 18 bands, 194 irreducible k-points): 3 s on 4 vCPUs (AMD EPYC).", "Together these used 5.2 vCPU-hours."]}}